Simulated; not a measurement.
{"formula": "YPdTl", "space_group": "P-62m", "property": "Bader charges", "method": {"name": "r²SCAN, with Bader's analysis of the density", "program": "our DFT code", "known_error": "In our tests on over 100 crystals, our DFT code's and VASP's mean charges of an element differed by 0.01 e in the median, and by about 0.3 e at most, in perchlorates, where our DFT code's match a calculation with all the electrons."}, "notes": ["Sites are numbered by element in the order of the structure's list, and are given only where an element's atoms differ by 0.05 e or more.", "A Bader charge is not an oxidation state: in a salt it's usually smaller, and in an alloy it also counts how the atoms share the space.", "Our own script averages the atoms' charges, and gives any maximum of the density on a bond between two like atoms of a non-metal or metalloid to those atoms.", "Electrons between the atoms, as in an electride, count as an atom's unless the density has a maximum there.", "The values leave out spin–orbit coupling."], "caution": "The crystal's structure or ground state is in some doubt; see the notes after the results.", "values": {"mean_charges_e": {"Y": 1.7, "Pd": -1.16, "Tl": -0.54}, "charges_of_unlike_sites_e": {"Pd1": -0.77, "Pd2": -1.36}, "mean_basin_volumes_Å3": {"Y": 16.0, "Pd": 24.1, "Tl": 26.3}}, "structure": {"cell": {"a": 7.805, "c": 3.778}, "sites": [["Y", "3f", 0.403, 0, 0], ["Pd", "1a", 0, 0, 0], ["Pd", "2d", "1/3", "2/3", 0.5], ["Tl", "3g", 0.7327, 0, 0.5]], "relaxed_in": "r²SCAN", "starting_structure": "a calculated one from the Materials Project"}, "ground_state": {"method": "r²SCAN", "program": "our DFT code", "energy_above_hull_meV_per_atom": 0, "magnetic_order": "none"}, "notes_on_the_results": {"notes": ["The remaining notes are on the crystal's structure and ground state.", "Learned potentials relaxed some other structures of this formula and put them higher, and DFT didn't calculate them, so one may still be lower."]}, "run_times": {"this_property": ["Our DFT code, r²SCAN single point with Bader charges (9 atoms, 637 k-points): 27 s on 4 vCPUs (AMD EPYC)."]}}